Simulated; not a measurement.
{"material": "amorphous Si₈₁Zr₁₀B₉ oxynitride with 16% N", "nominal_atomic_percent": {"B": 3.2, "N": 10.31, "O": 54.11, "Si": 28.82, "Zr": 3.56}, "how_its_cells_were_made": "The learned potential PET-MAD-S 1.6 cooled 6 melts of about 103 atoms (starting temperature 4000 to 4500 K) at 110 to 120 K/ps, with its pressure corrected to DFT's, to 45% of their starting temperature, and then to 300 K in a few ps. VASP, in r²SCAN+rVV10 without spin, then relaxed each glass's atoms and volume at 0 K. Springs kept the hot anions from pairing. So fast a quench leaves more disorder than a real glass has, and the composition may really crystallise or unmix.", "caution": "Some of these results are doubtful; see the notes after them.", "cell": "Number 2 of 6. One cell's values scatter about the glass's.", "atoms_in_the_cell": {"B": 4, "N": 10, "O": 55, "Si": 29, "Zr": 3}, "structure": {"method": "A learned potential's quench, last relaxed in r²SCAN+rVV10 by our DFT code.", "cubic_cell_side_angstrom": 11.213, "positions_angstrom": {"B": [[2.07, 3.9, 1.84], [3.88, 8.77, 3.15], [8.16, 5.17, 2.84], [3.14, 7.86, 10.95]], "N": [[3.49, 1.05, 1.58], [6.54, 8.01, 8.59], [1.42, 1.8, 5.27], [3.97, 8.06, 9.99], [2.28, 3.16, 3.06], [7.13, 8.13, 6.13], [5.03, 3.37, 9.24], [3.9, 2.03, 6.89], [7.21, 10.48, 7.1], [2.03, 7.39, 0.32]], "O": [[1.06, 1.1, 0.2], [5.04, 4.7, 0.49], [6.92, 4.92, 2.37], [7.46, 9.08, 2.08], [10.46, 9.89, 9.75], [2.75, 8.65, 7.09], [2.68, 8.66, 3.78], [5.96, 0.07, 2.03], [11.16, 10.22, 7.18], [1.9, 4.34, 5.56], [8.55, 5.09, 4.16], [9.06, 5.14, 10.52], [9.7, 0.53, 0.15], [2.37, 3.3, 0.63], [11.08, 6.3, 0.4], [7.4, 2.08, 7.37], [6.27, 7.83, 0.12], [9.3, 3.27, 8.71], [0.19, 4.76, 9.36], [10.48, 3.02, 11.12], [3.84, 10.57, 8.44], [8.57, 0.41, 9.01], [4.99, 3.07, 2.59], [4.72, 10.64, 10.99], [2.0, 6.22, 7.39], [0.42, 9.85, 4.05], [0.61, 7.44, 2.79], [2.6, 11.0, 6.09], [3.91, 1.3, 4.28], [3.31, 1.34, 10.09], [5.93, 0.71, 9.09], [0.49, 7.95, 8.28], [10.65, 1.63, 2.23], [8.46, 0.2, 2.62], [9.31, 3.45, 6.12], [8.69, 2.67, 3.6], [11.0, 3.82, 4.17], [4.0, 9.56, 2.06], [5.52, 5.97, 9.44], [8.86, 7.58, 0.4], [5.83, 5.97, 5.19], [4.92, 8.02, 3.63], [3.07, 5.15, 9.94], [4.46, 5.6, 2.9], [6.78, 10.32, 4.33], [4.84, 9.76, 6.0], [9.97, 0.77, 4.7], [0.83, 7.72, 5.48], [1.61, 5.18, 1.91], [3.36, 6.46, 5.16], [9.16, 5.5, 1.97], [9.16, 8.58, 7.97], [7.97, 9.85, 10.81], [7.51, 4.81, 7.42], [4.16, 4.79, 7.05]], "Si": [[2.88, 5.37, 6.24], [3.69, 2.13, 2.91], [1.08, 6.63, 1.48], [1.12, 8.41, 4.0], [4.47, 0.27, 9.62], [2.57, 1.69, 0.28], [10.07, 4.01, 9.91], [5.38, 4.55, 2.06], [4.54, 10.92, 1.36], [8.33, 3.42, 7.42], [10.59, 9.23, 8.29], [9.16, 10.77, 10.23], [3.59, 10.02, 6.96], [7.6, 8.86, 7.62], [4.39, 3.26, 7.77], [7.22, 0.64, 8.11], [7.16, 10.51, 2.79], [3.03, 1.37, 5.68], [10.79, 1.59, 0.61], [7.62, 8.59, 0.55], [6.46, 9.66, 5.75], [1.28, 3.28, 4.48], [9.44, 1.28, 3.27], [9.45, 6.12, 0.52], [4.68, 4.71, 10.11], [5.58, 7.57, 9.87], [1.48, 7.73, 6.95], [9.41, 3.78, 4.56], [4.71, 6.51, 4.21]], "Zr": [[6.35, 6.36, 7.09], [0.35, 0.01, 5.48], [1.5, 6.17, 9.7]]}}, "density": {"method": "The volume that VASP's r²SCAN+rVV10 gave after the learned potential's quench.", "known_error": "It was 4% from the measured density (root mean square) in 45 oxide glasses and dense films.", "g_per_cm3": 2.53}, "thermal_conductivity": {"method": "Calculated by the harmonic theory of Allen and Feldman, in r²SCAN+rVV10 without spin, by our plane-wave PAW DFT code. That relaxed the cell's atoms again at its volume, to 0.003 eV/Å, and found its force constants by perturbation theory, at 500 eV and Γ. They were interpolated to 4×4×4 wavevectors, with the long-ranged forces of the Born charges. A mode's diffusivity sums its couplings to the others by the heat flux, and we gave that sum's delta function a Gaussian's standard deviation of 1.5 meV, which is four spacings of the lower half of the modes. The modes have Bose–Einstein statistics, and the structure is frozen at every temperature. Anharmonicity, the long free paths of sound waves, any electrons' heat and a film's interfaces are left out.", "known_error": "It usually reads low, and it failed its check on films. For about 55 bulk oxide glasses at room temperature, it gave a median 0.8 of the measured value, and 0.65 to 1.1 for eight in ten. About a quarter of those were measured as diffusivities, which we multiplied by our own heat capacities. For 19 oxide and nitride films the median was 0.8 too, but that range was 0.5 to 1.6, and it predicted the changes between one laboratory's films no better than assuming none. In–Zn and In–Ga–Zn oxides read 0.45 to 0.75, and no oxide of Hf or Zr could be checked. Other temperatures are nearly unchecked, and the cold values can be much lower still, as Si₃N₄'s was at 100 K.", "at_300_k_w_per_m_k": 0.927, "along_x_y_and_z_at_300_k_w_per_m_k": [0.866, 0.837, 1.08], "by_temperature_w_per_m_k": {"100 K": 0.459, "150 K": 0.641, "200 K": 0.768, "250 K": 0.859, "300 K": 0.927, "400 K": 1.02, "500 K": 1.08, "600 K": 1.12}}, "dielectric_response": {"method": "Perturbation theory in r²SCAN+rVV10 by our DFT code, on a shifted 2×2×2 mesh, with the ions' part from the harmonic modes at Γ. One soft mode can dominate that part in a cell.", "known_error": "These weren't themselves checked against measurements. In 356 oxide cells both constants were a median 2% above those of a method in VASP, whose static constant erred by about 25% against measured oxides. That one was 1.6 to 1.8 times too high for five of nine films with much La or Zr, and only 0.4 to 0.6 of the four highest measured constants, those of Nb₂O₅, SrTa₂O₆, LaLuO₃ and a bismuth borate.", "electronic_dielectric_constant": 2.56, "static_dielectric_constant": 5.18, "mean_born_charges_e": {"B": 2.07, "N": -1.99, "O": -1.77, "Si": 3.34, "Zr": 4.11}}, "notes_on_the_results": {"caution": ["In this cell, as last relaxed in r²SCAN+rVV10 by our DFT code, boron has only two neighbours within 2 Å at 1 of 4 sites. The learned potential's fast quench often leaves such atoms, which a real glass needn't have. In r²SCAN+rVV10, cells with them typically have a harmonic mode at 1,800 to 2,100 cm⁻¹, which cells without them lack."]}, "run_times": ["r²SCAN+rVV10 relaxation, perturbation theory with a field and Allen–Feldman sums in our DFT code (101 atoms): 447 s on 16 vCPUs (AMD EPYC)."]}